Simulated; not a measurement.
{"formula": "Rb3Ce(AsO4)2", "space_group": "P-3m1", "property": "Bader charges", "method": {"name": "r²SCAN+U (U = 1 eV on Ce), with Bader's analysis of the density", "program": "our DFT code", "known_error": "In our tests on over 100 crystals, our DFT code's and VASP's mean charges of an element differed by 0.01 e in the median, and by about 0.3 e at most, in perchlorates, where our DFT code's match a calculation with all the electrons."}, "notes": ["Sites are numbered by element in the order of the structure's list, and are given only where an element's atoms differ by 0.05 e or more.", "A Bader charge is not an oxidation state: in a salt it's usually smaller, and in an alloy it also counts how the atoms share the space.", "Our own script averages the atoms' charges, and gives any maximum of the density on a bond between two like atoms of a non-metal or metalloid to those atoms.", "The remaining notes are on the crystal's structure and ground state.", "In our tests on UO₂, CeO₂ and CeF₃, the gap in r²SCAN+U was about 1 to 3 eV too narrow (against the measured gaps in Chen and Kaltsoyannis, J. Phys. Chem. C 126, 11426, 2022; Lukens et al., Chemical Science, 2023; and Itoh et al., Journal of Luminescence, 2009).", "r²SCAN+U can choose the wrong magnetic order, or give one to a crystal that really has none."], "caution": "The crystal's structure or ground state is in some doubt; see the notes after the results.", "structure": {"cell": {"a": 6.063, "c": 7.963}, "sites": [["Rb", "1a", 0, 0, 0], ["Rb", "2d", "1/3", "2/3", 0.2959], ["Ce", "1b", 0, 0, 0.5], ["As", "2d", "1/3", "2/3", 0.7541], ["O", "2d", "1/3", "2/3", 0.9611], ["O", "6i", 0.1825, 0.8175, 0.6735]], "relaxed_in": "r²SCAN+U (U = 1 eV on Ce)", "starting_structure": "a calculated one from the Alexandria database"}, "values": {"mean_charges_e": {"Rb": 0.87, "Ce": 2.23, "As": 2.79, "O": -1.3}, "charges_of_unlike_sites_e": {"O1": -1.26, "O2": -1.32}, "mean_basin_volumes_Å3": {"Rb": 25.8, "Ce": 17.9, "As": 7.9, "O": 17.8}}, "ground_state": {"method": "r²SCAN+U", "program": "our DFT code", "energy_above_hull_meV_per_atom": 0, "magnetic_order": "ferromagnetic", "kind_of_order_is_decided_in_this_method": false}, "notes_on_the_results": {"notes": ["The remaining notes are on the crystal's structure and ground state.", "The magnetic order is undecided, since the lowest states are too close to rank with confidence."]}, "run_times": {"this_property": ["Our DFT code, r²SCAN+U single point with Bader charges (14 atoms, 144 k-points, spin-polarised): 22 s on 4 vCPUs (AMD EPYC)."]}}